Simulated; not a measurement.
{"formula": "Na3Nd2TmTe6", "space_group": "C2/m", "property": "band gap", "method": {"name": "HSE06, without phonons or spin–orbit coupling, but for the values that name the coupling", "program": "our DFT code", "known_error": "In our tests on six semiconductors with 4f electrons in the core, HSE06's gap was narrower than the measured one, mostly an edge of absorption, by 0.35 eV on average and by up to 0.6."}, "notes": ["HSE06's band edges were sought on its k-mesh, at points where the ground state's bands lie at or near their edges, and where its own levels pointed to a narrower gap. So a place that symmetry doesn't fix is usually taken from those bands, and is only rough.", "Real 4f levels can lie within the gap, and absorb light below it.", "Coordinates of k are in the reciprocal axes of the conventional cell.", "The remaining notes are on the crystal's structure and ground state.", "Nd and Tm are calculated as trivalent, with their 4f electrons held in the core, so those moments and levels are left out. Their PAW files are pslibrary's, regenerated with an added f projector that was set by agreement with VASP.", "Tm's empty 4f level may really lie below the conduction band, and narrow the gap.", "The ground state's values with spin–orbit coupling are our DFT code's without it, plus the changes that VASP finds in r²SCAN, since our DFT code can't add it with our PAW files that hold 4f electrons in the core."], "caution": "The crystal's structure or ground state is in some doubt; see the notes after the results.", "structure": {"cell": {"a": 7.723, "b": 13.376, "c": 7.865, "beta": 109.14}, "sites": [["Na", "2a", 0, 0, 0], ["Na", "4g", 0, 0.3299, 0], ["Nd", "4h", 0, 0.1661, 0.5], ["Tm", "2d", 0, 0.5, 0.5], ["Te", "4i", 0.2576, 0, 0.7395], ["Te", "8j", 0.2411, 0.3385, 0.7393]], "relaxed_in": "r²SCAN+rVV10", "starting_structure": "a calculated one from the Alexandria database"}, "values": {"band_gap_eV": 1.74, "gap_type": "indirect", "valence_top_at": "Γ", "conduction_bottom_at": "zone-boundary point k = (0, 1, 0)", "least_direct_gap_eV": 2.33, "least_direct_gap_at": "near k = (0, 0.78, 0)", "band_gap_with_spin_orbit_eV": 1.44, "least_direct_gap_with_spin_orbit_eV": 2.22}, "ground_state": {"method": "r²SCAN+rVV10", "program": "our DFT code", "energy_above_hull_meV_per_atom": 4, "band_gap_eV": 1.4, "band_gap_with_spin_orbit_eV": 1.11, "magnetic_order_without_4f_moments": "none"}, "notes_on_the_results": {"notes": ["The gap with spin–orbit coupling is HSE06's, less the 0.30 eV that the coupling takes from the gap in VASP's r²SCAN on this structure. That is only an estimate, and may be too wide, since VASP's band edges weren't searched for. The least direct gap with it is estimated in the same way. The coupling can't be added in our DFT code, since our PAW files with 4f electrons in the core are only scalar-relativistic.", "The remaining notes are on the crystal's structure and ground state.", "The ground state's band edges weren't searched for again with spin–orbit coupling, so its gap with that may be too wide."]}, "run_times": {"this_property": ["Our DFT code, HSE06 single point with band energies (12 atoms, 36 k-points, bands at 5 k-points): 4.5 min on 16 vCPUs (Intel Xeon)."]}}